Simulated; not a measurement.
{"formula": "KCaBr3", "space_group": "Pnma", "property": "surface energy and band edges", "of": {"face": "(0 0 1)", "termination": "2 Br, with Br at 0.52 Å beneath it as cut"}, "method": {"name": "r²SCAN+rVV10 on a slab, with HSE06 for the band edges that are marked so", "program": "dft", "known_error": "In our tests on ten faces, ionisation energies were on average 0.4 eV off in HSE06 and 0.8 in r²SCAN, and up to 1.1 and 1.7 too low (MgO), and seven faces' affinities 0.3 and 0.4 eV off on average, and up to 0.9 and 1.2; the surface energy is untested."}, "notes": ["The band edges are the crystal's own, and leave out the face's states in the gap.", "The cut breaks 6.9 K–Br (3.24 to 3.47 Å) and 4.6 Ca–Br (2.88 Å) bonds per nm², for the two new faces together.", "The slab is bare and stoichiometric. A learned potential (PET-OMat) chose its cut and starting positions, from which r²SCAN+rVV10 relaxed it, with its middle held. A reconstruction may have been missed.", "The remaining notes are on the crystal's structure and ground state.", "The gap of a halide in r²SCAN+rVV10 is typically 25 to 35% too narrow, by our tests."], "values": {"surface_energy_J_per_m2": 0.36, "ionisation_energy_eV": 7.28, "electron_affinity_eV": 1.85, "ionisation_energy_hse06_eV": 7.74, "electron_affinity_hse06_eV": 1.76, "gap_at_face_eV": 5.01, "filled_surface_states_above_valence_top_eV": 0.27, "empty_surface_states_below_conduction_bottom_eV": 0.15, "tensile_surface_stress_averaged_over_directions_N_per_m": 0.2, "outer_atoms_move_out_from_slab_middle_A": {"Br": -0.03}}, "structure": {"cell": {"a": 8.004, "b": 10.889, "c": 7.442}, "sites": [["K", "4c", 0.086, 0.25, 0.4676], ["Ca", "4a", 0, 0, 0], ["Br", "4c", 0.4703, 0.25, 0.6145], ["Br", "8d", 0.1927, 0.5562, 0.6842]], "relaxed_in": "r²SCAN+rVV10", "starting_structure": "a calculated one from the Materials Cloud three-dimensional crystals database, as copied in the data set Massive Atomic Diversity", "slab": {"atoms": 60, "thickness_A": 22.3, "surface_cell": {"a": 8.0, "b": 10.89, "gamma": 90.0}}}, "ground_state": {"method": "r²SCAN+rVV10", "program": "dft", "energy_above_hull_meV_per_atom": 9, "magnetic_order": "none"}, "notes_on_the_results": {"notes": ["The remaining notes are on the crystal's structure and ground state.", "The crystal lies 9 meV per atom above another structure of this formula, one from the Materials Project in space group Cmcm."]}, "run_times": {"this_property": ["The learned potential PET-OMat, first guess at the structure, which DFT may not use (20 atoms): 13 s on 4 vCPUs (AMD EPYC).", "The learned potential PET-OMat, screening and relaxations of candidate slabs, 3 runs (at most 128 atoms): from 48 s (1 face) to 10 min (13 faces) on 16 vCPUs (AMD EPYC), summing to 12 min.", "r²SCAN+rVV10 single point, 9 runs (cell with vacuum): from 13 s (40 atoms, 4 k-points) to 30 s (60 atoms, 6 k-points) on 16 vCPUs (AMD EPYC), summing to 3.0 min.", "r²SCAN+rVV10 single point, 7 runs (20 atoms): from 16 s (18 k-points) to 29 s (9 k-points, cell with vacuum) on 4 vCPUs (AMD EPYC), summing to 2.5 min.", "r²SCAN+rVV10 relaxation in a fixed cell, 8 runs (cell with vacuum): from 14 s (20 atoms, 6 k-points, 5 steps) to 41 s (60 atoms, 6 k-points, 4 steps) on 16 vCPUs (AMD EPYC), summing to 3.8 min.", "r²SCAN+rVV10 single point with band energies, 4 runs (cell with vacuum): from 67 s (40 atoms, 9 k-points, bands at 16 k-points) to 99 s (60 atoms, 6 k-points, bands at 14 k-points) on 16 vCPUs (AMD EPYC), summing to 5.4 min.", "r²SCAN+rVV10 single point with band energies, 2 runs (20 atoms, bands at 1 k-point): 16 s (8 k-points) and 19 s (18 k-points) on 4 vCPUs (AMD EPYC).", "HSE06 single point with band energies (20 atoms, 8 k-points, bands at 1 k-point): 18 s on 16 vCPUs (AMD EPYC).", "HSE06 single point, 4 runs (4 k-points, cell with vacuum): from 17 s (20 atoms) to 58 s (40 atoms) on 16 vCPUs (AMD EPYC), summing to 2.6 min.", "Together these used 7.4 vCPU-hours.", "These runs were for 4 cuts of its faces together."]}}